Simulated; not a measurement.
{"formula": "TiTaSe4", "space_group": "P2/m", "property": "plasma frequency and Fermi velocity", "method": {"name": "r²SCAN+rVV10", "program": "The DFT code and BoltzTraP2 26.3.1", "known_error": "In our tests on 28 metals, its plasma frequencies missed the measured ones by 13% in the median and were mostly too high, most of all in the magnets Fe and FeSn, at 1.7 and 2.6 times the measured."}, "notes": ["BoltzTraP2 interpolated the bands from 428 irreducible k-points. The sums over the Fermi surface are at 300 K, without spin–orbit coupling. The plasma frequency is Drude's, unscreened. All electrons are taken to have one mean free path λ, which isn't calculated. Correlations that make electrons heavier are left out."], "values": {"plasma_frequency_eV": 3.46, "rms_fermi_velocity_1e5_m_per_s": 5.2, "resistivity_times_mean_free_path_1e-16_ohm_m2": 21.9, "lowest_plasma_frequency_eV": 1.17, "highest_plasma_frequency_eV": 4.36, "resistivity_times_mean_free_path_along_best_axis_1e-16_ohm_m2": 14.0, "resistivity_times_mean_free_path_along_worst_axis_1e-16_ohm_m2": 182}, "structure": {"cell": {"a": 6.102, "b": 3.514, "c": 6.193, "beta": 89.93}, "sites": [["Ti", "1a", 0, 0, 0], ["Ta", "1e", 0.5, 0.5, 0], ["Se", "2m", 0.3308, 0, 0.7428], ["Se", "2n", 0.1644, 0.5, 0.2521]], "relaxed_in": "r²SCAN+rVV10", "starting_structure": "a calculated one from the Materials Project"}, "ground_state": {"method": "r²SCAN+rVV10", "program": "dft", "energy_above_hull_meV_per_atom": 3, "magnetic_order": "none"}, "notes_on_the_results": {"notes": ["The plasma frequency is 4.36 eV along b, 3.92 along a and 1.17 along c, with a root mean square of 3.46. On their own k-mesh, these sums have 0.37 states per eV and atom at the Fermi level.", "The resistivity times λ is 14.0 × 10⁻¹⁶ Ω m² along b, 16.7 along a and 182 along c, with a harmonic mean of 21.9."]}, "run_times": {"this_property": ["r²SCAN+rVV10 single point with band energies, 3 runs (6 atoms, 350 k-points): from 7 s (bands at 168 k-points) to 13 s (bands at 428 k-points) on 16 vCPUs (AMD EPYC), summing to 31 s.", "BoltzTraP2, band interpolation and Boltzmann transport, 2 runs (6 atoms, 6 bands): 4 s (168 irreducible k-points) and 4 s (428 irreducible k-points) on 4 vCPUs (AMD EPYC).", "Together these used 8.8 vCPU-minutes."]}}